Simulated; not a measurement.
{"formula": "TaMn3Pt12", "space_group": "P4/mmm", "property": "magnetocrystalline anisotropy and orbital moments", "method": {"name": "r²SCAN with spin–orbit coupling, in the projected form, by second variation, summed by tetrahedra", "program": "dft", "known_error": "On 20 ferromagnetic metals in our tests, given their measured structures and orders, it had the measured easy direction for 16 and the anisotropy constant within a factor of two for 10, but another order can reverse its sign. r²SCAN has no unique form for spins that can tilt. On 60 random magnets with small cells, in the DFT code but with smearing, older PAW data and coarser k-meshes, the spin–orbit part in its multicollinear form, which we trust less, differed from the projected form's by a median of 21%, and had the other sign for 6. In the projected form, second variation came within 10% of self-consistent runs for 56 of the 58 of those that had both."}, "notes": ["These values belong to the calculated collinear order, which may well not be the real one, and another order would have others.", "With so heavy an element, second variation can be a third off a self-consistent result.", "The anisotropy is for 0 K, and includes the dipolar energy. We haven't tested the orbital moments against measurements.", "An element's sites are numbered as they come in the structure.", "The remaining notes are on the crystal's structure and ground state.", "r²SCAN can give a metal moments that are too large, or that the real one lacks, and can choose the wrong order."], "caution": "The crystal's structure or ground state is in some doubt; see the notes after the results.", "structure": {"cell": {"a": 3.935, "c": 15.645}, "sites": [["Ta", "1a", 0, 0, 0], ["Mn", "1b", 0, 0, 0.5], ["Mn", "2g", 0, 0, 0.2548], ["Pt", "1c", 0.5, 0.5, 0], ["Pt", "1d", 0.5, 0.5, 0.5], ["Pt", "2h", 0.5, 0.5, 0.2503], ["Pt", "4i", 0, 0.5, 0.1241], ["Pt", "4i", 0, 0.5, 0.376]], "relaxed_in": "r²SCAN", "starting_structure": "a calculated one from the Alexandria database"}, "values": {"anisotropy_constant_MJ_per_m3": -0.64, "anisotropy_energy_meV_per_magnetic_atom": -0.32, "easy_plane_at_right_angles_to": "c", "direction_is_clear_of_the_k_point_error": true, "field_that_turns_it_out_of_the_plane_T": 2.4, "spin_magnetisation_T": 0.68, "orbital_moments_μB": {"spins along c": {"Ta": -0.001, "Mn1": 0.021, "Mn2": 0.027, "Pt1": 0.009, "Pt2": 0.034, "Pt3": 0.017, "Pt4": 0.013, "Pt5": 0.018}, "spins along a": {"Ta": -0.006, "Mn1": 0.02, "Mn2": 0.027, "Pt1": 0.009, "Pt2": 0.034, "Pt3": 0.0, "Pt4": 0.011, "Pt5": 0.02}}}, "ground_state": {"method": "r²SCAN", "program": "dft", "energy_above_hull_meV_per_atom": 11, "magnetic_order": "ferromagnetic", "kind_of_order_is_decided_in_this_method": false}, "notes_on_the_results": {"notes": ["Spin–orbit coupling is added to the collinear state by second variation. In r²SCAN the spin moments within atomic spheres are Mn1 4.07, Mn2 4.14, Pt1 0.04, Pt2 0.25, Pt3 0.15, Pt4 0.09, Pt5 0.22 μB.", "The spins lie in the plane at right angles to c. Along c they cost 0.324 meV per magnetic atom more, so K = −0.64 MJ/m³, to within about 0.11 from the k-points and how they are summed. Within the plane, a is easier than [110] by 0.087 meV per magnetic atom.", "In meV per magnetic atom, the energy along a less that along c is made of −0.266 from spin–orbit coupling in second variation with smearing, −0.029 from removing the smearing and −0.028 from the dipolar fields between the atoms (without a sample's shape). Half the change in each element's spin–orbit energy is Ta −0.032, Mn +0.064, Pt −0.490. That splits what two elements cause together equally between them, and would add up to the first part if second order were exact. Here the shares add up to −0.458, which is far from it, so they are at best a rough guide to which element causes the anisotropy.", "Orbital moments are means over a site's atoms, projected on orthogonalised (Löwdin) atomic orbitals, in second variation, and positive where parallel to the atom's spin.", "As a magnet it has no easy axis, and so no magnetic hardness.", "The dipolar part is summed over the spin density of the run without spin–orbit coupling. It leaves out each atom's field on itself, taking an atom to be all the points that lie nearest to it.", "In its projected form, r²SCAN sees the spin density only along the direction that is being tested, so a tilt of the spins away from that direction has no exchange field.", "By the DFT code's own check, second variation's spin–orbit part may be off even in sign, through terms of higher order in the coupling or too coarse a k-mesh.", "The finest k-mesh has 5,400 points. The directions' energies are summed on it by tetrahedra, which have no smearing but converge more slowly with the k-mesh. The density, the spin and orbital moments and the elements' shares have a Gaussian smearing of 0.1 eV. The PAW data and the cutoff, of 627 eV, are the defaults of the DFT code.", "The remaining notes are on the crystal's structure and ground state.", "The magnetic order is undecided, since the lowest states are too close to rank with confidence."]}, "run_times": {"this_property": ["r²SCAN single point (16 atoms, 200 k-points, spin-polarised): 55 s on 8 vCPUs (Intel Xeon).", "NumPy and SciPy, dipolar sum over the spin density: 10 s on 8 vCPUs (Intel Xeon).", "r²SCAN single point with force-theorem magnetic anisotropy, continued from the converged state, 2 runs (16 atoms, 200 k-points, spin-polarised): 7.9 min (1,600-point k-mesh for the non-self-consistent bands) and 18 min (5,400-point k-mesh for the non-self-consistent bands) on 8 vCPUs (Intel Xeon).", "Together these used 3.5 vCPU-hours."]}}